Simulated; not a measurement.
{"formula": "Y2Ag2Te3Se", "space_group": "Cm", "property": "effective masses", "method": {"name": "r²SCAN+rVV10 without spin–orbit coupling or phonons, as the bare bands' conductivity masses, averaged over each edge's carriers at 300 K", "program": "The DFT code and BoltzTraP2 26.3.1", "known_error": "In our tests against HSE06 with spin–orbit coupling, r²SCAN's mean masses were 8% off for the electrons of 12 semiconductors and 13% off for the holes of nine, which were mostly too light."}, "notes": ["A carrier's mass is the harmonic mean over directions.", "The distance to the next band is the least at one k-point, among the states within 0.1 eV of the edge.", "Spin–orbit coupling on its heavy atoms can change the masses markedly.", "The remaining notes are on the crystal's structure and ground state.", "r²SCAN+rVV10 puts Cu's and Ag's filled d levels too high, so such a compound's gap is typically 0.6 to 1.1 eV too narrow, and can close."], "values": {"electron_mass_mₑ": 0.68, "electron_masses_by_direction_mₑ": {"along c": 0.41, "along b": 0.6, "along a": 3.1}, "electron_density_of_states_mass_mₑ": 1.0, "effective_density_of_conduction_states_at_300_K_per_cm3": 2.5e+19, "conduction_bottom_at": "Γ", "distance_to_the_next_conduction_band_eV": 0.26, "hole_mass_mₑ": 0.42, "hole_masses_by_direction_mₑ": {"along b": 0.37, "at 7° from the normal to the ab plane": 0.4, "at 7° from a": 0.54}, "hole_density_of_states_mass_mₑ": 0.41, "effective_density_of_valence_states_at_300_K_per_cm3": 6.5e+18, "valence_top_at": "Γ", "distance_to_the_next_valence_band_eV": 0.4}, "structure": {"cell": {"a": 9.727, "b": 10.187, "c": 4.517, "beta": 90.65}, "sites": [["Ag", "4b", 0, 0.2469, 0], ["Y", "2a", 0.2513, 0, 0.184], ["Y", "2a", 0.7235, 0, 0.7722], ["Te", "2a", 0.9422, 0, 0.2703], ["Te", "4b", 0.2483, 0.2047, 0.6934], ["Se", "2a", 0.5408, 0, 0.2542]], "relaxed_in": "r²SCAN+rVV10", "starting_structure": "a calculated one from the Open Quantum Materials Database"}, "ground_state": {"method": "r²SCAN+rVV10", "program": "dft", "energy_above_hull_meV_per_atom": 26, "magnetic_order": "none"}, "run_times": {"this_property": ["r²SCAN+rVV10 single point with band energies, 5 runs (8 atoms, 120 k-points): from 17 s (bands at 76 k-points) to 32 s (bands at 262 k-points) on 16 vCPUs (AMD EPYC), summing to 2.0 min.", "BoltzTraP2, band interpolation and Boltzmann transport (8 atoms, 4 bands, 599 irreducible k-points): 7 s on 4 vCPUs (AMD EPYC).", "Together these used 33 vCPU-minutes."]}}